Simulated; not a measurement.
{"formula": "Ti4CrRh3", "space_group": "P4/mmm", "property": "Bader charges", "method": {"name": "r²SCAN, with Bader's analysis of the density", "program": "our DFT code", "known_error": "In our tests on over 100 crystals, our DFT code's and VASP's mean charges of an element differed by 0.01 e in the median, and by about 0.3 e at most, in perchlorates, where our DFT code's match a calculation with all the electrons."}, "notes": ["Sites are numbered by element in the order of the structure's list, and are given only where an element's atoms differ by 0.05 e or more.", "A Bader charge is not an oxidation state: in a salt it's usually smaller, and in an alloy it also counts how the atoms share the space.", "Our own script averages the atoms' charges, and gives any maximum of the density on a bond between two like atoms of a non-metal or metalloid to those atoms.", "Electrons between the atoms, as in an electride, count as an atom's unless the density has a maximum there.", "The remaining notes are on the crystal's structure and ground state.", "r²SCAN puts the magnetic metals Cr, Fe and Co too low in energy beside many of their compounds, so one that has been made can seem unstable, most of all where that element is among its competing phases.", "r²SCAN can give a metal moments that are too large, or that the real one lacks, and can choose the wrong order."], "caution": "The crystal's structure or ground state is in some doubt; see the notes after the results.", "structure": {"cell": {"a": 3.085, "c": 12.2}, "sites": [["Ti", "2g", 0, 0, 0.1186], ["Ti", "2g", 0, 0, 0.3737], ["Cr", "1c", 0.5, 0.5, 0], ["Rh", "1d", 0.5, 0.5, 0.5], ["Rh", "2h", 0.5, 0.5, 0.2525]], "relaxed_in": "r²SCAN", "starting_structure": "a guess, made by putting other elements into a known structure and scaling its cell"}, "values": {"mean_charges_e": {"Ti": 1.32, "Cr": -0.85, "Rh": -1.48}, "charges_of_unlike_sites_e": {"Ti1": 1.17, "Ti2": 1.47}, "mean_basin_volumes_Å3": {"Ti": 9.9, "Cr": 16.4, "Rh": 20.0}}, "ground_state": {"method": "r²SCAN", "program": "our DFT code", "energy_above_hull_meV_per_atom": 32, "magnetic_order": "ferromagnetic", "kind_of_order_is_decided_in_this_method": false}, "notes_on_the_results": {"notes": ["The remaining notes are on the crystal's structure and ground state.", "The magnetic order is undecided, since the lowest states are too close to rank with confidence."]}, "run_times": {"this_property": ["Our DFT code, r²SCAN single point with Bader charges (8 atoms, 784 k-points, spin-polarised): 1.9 min on 4 vCPUs (AMD EPYC)."]}}